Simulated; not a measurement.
{"reaction": "WO2Et2 → WO2Et + Et", "what": "Loss of Et from diethyldioxotungsten as a radical, in the gas", "ligands": {"Et": "ethyl"}, "about": "Each species is calculated as one uncharged molecule in vacuum, in its lowest form found, whatever its form in a real solid, liquid or vapour. Molecules are chosen to fill series, and some have never been made.", "series": ["Loss of Et from MO2Et2 as a radical, in the gas", "Loss of X from WO2X2 as a radical, in the gas"], "method": {"program": "The DFT code, in Gaussian basis sets, with all electrons and scalar relativity (X2C).", "structures": "Shapes, conformers and spins were searched with the learned potential OrbMol-v2. The lowest few of each spin were then relaxed in PBE0-D3(BJ), which also gave the harmonic vibrations. That used x2c-TZVPPall on C and H, and the energies' basis on other atoms.", "energies": "Single points on those structures, each with a search for lower electronic states, in x2c-TZVPPall (quadruple zeta from K on) with added diffuse functions, and with no counterpoise correction. Open shells are unrestricted, and so is a singlet where that lowers it. Each species has the spin that is lowest in ωB97M-V, which is the main method. ωB97M(2) is a double hybrid. Its second-order term can fail badly for a partly filled d shell, above all in the first row.", "CCSD(T)": "On restricted Hartree–Fock orbitals, in x2c-TZVPPall, plus MP2's change on going to x2c-QZVPPall with added diffuse functions. Hf to Hg instead have cc-pwCVTZ-PP and cc-pwCVQZ-PP, with core potentials. The valence is correlated, with any shells just under it, and the rest is frozen. It isn't extrapolated to a complete basis.", "thermal_terms": "An ideal gas at 1 bar, of rigid rotors with PBE0-D3(BJ)'s unscaled harmonic vibrations. The entropy of modes under about 100 cm⁻¹ is damped by Grimme's formula. Only one conformer counts, so entropies and free energies of floppy molecules are rough. All the methods share these terms, and the spin–orbit shift.", "charges_and_bond_orders": "Intrinsic charges and spin populations come from the DFT code's own form of intrinsic atomic orbitals, and bond orders are Wiberg–Mayer indices in similar orbitals.", "spin_orbit_coupling": "Its shift is that of self-consistent two-component PBE0, in a triple-zeta basis with spin–orbit core potentials on heavy atoms. A light degenerate radical has its first-order lowering instead, and a free F, Cl or Br atom has its hydride's shift plus that lowering (an atom's from the DFT code's built-in PBE atom)."}, "check_against_measurements": "On 30 measured transition metals' bond enthalpies (nearly all to F, Cl or methyl, and none of them to Zr or Hf), ωB97M-V is off by a mean of 18 kJ/mol (4.8%), and passes the marks that were set beforehand. Its changes between like molecules are 23% off, and 47 of the 49 clear ones have the right sign. The other methods' mean errors are PBE0-D3(BJ) 3.7%, r²SCAN-D4 6.2%, ωB97M(2) 5.3%, CCSD(T) 3.8% on 25. CCSD(T)'s leaves out 1 case with a free Cu atom or opposed spins, withheld by a rule made after this check showed that such values can be far off.", "check_of_the_search": "Of 139 random reactions that were searched again, with 2.5 times the effort and other random starts, 0 of 263 species and 2 of 32 saddles came out over 4 kJ/mol lower. The largest fall in a barrier was 41 kJ/mol (13%). The reaction enthalpies moved by a mean of 0.1 kJ/mol (0.04%). That leaves out 1 whose repeat hadn't ended.", "products_less_reactants": {"enthalpy_at_298_K_kJ_per_mol": {"ωB97M-V": 307.3, "PBE0-D3(BJ)": 302.1, "r²SCAN-D4": 291.4, "ωB97M(2)": 315.7, "CCSD(T)": 309.9}, "agreement": "The 5 values agree on its sign. They span 24 kJ/mol, or 8% of ωB97M-V's.", "its_parts_kJ_per_mol": {"ωB97M-V electronic energy": 320.2, "spin–orbit shift": 0.9, "PBE0-D3(BJ) zero-point energy": -15.7, "heating to 298 K": 1.9}, "PBE0-D3(BJ)_entropy_at_298_K_J_per_mol_K": 180, "ωB97M-V_Gibbs_energy_at_1_bar_kJ_per_mol": {"298 K": 254, "500 K": 216, "700 K": 178}, "D3(BJ)_dispersion's_part_of_PBE0's_value_kJ_per_mol": 13.3}, "the_broken_bond_in_PBE0-D3(BJ)": {"ligand": "Et", "distances_Å": {"W–C": 2.105}, "bond_order": 0.83, "relaxed_force_constant_N_per_m": 243, "ligand's_intrinsic_charge_e": -0.28, "ligand's_Bader_charge_e": -0.36, "electronic_energy_to_part_the_unrelaxed_fragments_kJ_per_mol": 368, "their_relaxation_afterwards_kJ_per_mol": {"the rest": -21, "the ligand": -32}}, "ceilings_on_the_rate": {"method": "A rough ceiling, as no path was searched: the equilibrium constant, times the rate at which the two products would rejoin if every collision of hard spheres 5 Å across did so, and at most kT/h. A barrier to rejoining, a change of spin or the need to line up makes the real rate lower, perhaps by powers of ten. It's the forward rate alone, in the high-pressure limit, so a small molecule at a reactor's pressure can be far slower, and a surface far faster. The rates aren't checked against measurements, and an error of 10 kJ/mol changes one 8-fold at 300 °C. The methods share their entropies, whose error can be tenfold too, and isn't in the spread.", "200 °C": {"log10_of_the_rate_per_s": {"ωB97M-V": -14.5, "PBE0-D3(BJ)": -13.9, "r²SCAN-D4": -12.7, "ωB97M(2)": -15.4, "CCSD(T)": -14.8}, "spread_across_methods_in_powers_of_ten": 2.7, "in_ωB97M-V": {"set_by": "the products' parting", "ΔH_kJ_per_mol": 306, "log10_of_the_prefactor_of_exp(−ΔH/RT)_per_s": 19.3}}, "300 °C": {"log10_of_the_rate_per_s": {"ωB97M-V": -8.6, "PBE0-D3(BJ)": -8.1, "r²SCAN-D4": -7.1, "ωB97M(2)": -9.3, "CCSD(T)": -8.8}, "spread_across_methods_in_powers_of_ten": 2.2, "in_ωB97M-V": {"set_by": "the products' parting", "ΔH_kJ_per_mol": 305, "log10_of_the_prefactor_of_exp(−ΔH/RT)_per_s": 19.3}}, "400 °C": {"log10_of_the_rate_per_s": {"ωB97M-V": -4.4, "PBE0-D3(BJ)": -4.0, "r²SCAN-D4": -3.2, "ωB97M(2)": -5.0, "CCSD(T)": -4.6}, "spread_across_methods_in_powers_of_ten": 1.9, "in_ωB97M-V": {"set_by": "the products' parting", "ΔH_kJ_per_mol": 304, "log10_of_the_prefactor_of_exp(−ΔH/RT)_per_s": 19.2}}}, "species": [{"species": "WO2Et2", "name": "diethyldioxotungsten", "formula": "C4H10O2W", "spin": "singlet", "starts_relaxed": {"by the learned potential": 32, "by DFT, until clearly higher": 3}, "in_PBE0-D3(BJ)": {"bonds_to_the_centre": [{"ligand": "O", "count": 2, "distances_Å": {"W–O": 1.698}, "bond_order": 1.84, "relaxed_force_constant_N_per_m": 895, "ligand's_intrinsic_charge_e": -0.59}, {"ligand": "Et", "count": 2, "distances_Å": {"W–C": 2.105}, "bond_order": 0.83, "relaxed_force_constant_N_per_m": 243, "ligand's_intrinsic_charge_e": -0.28}], "angles_degrees": {"C–W–C": [112], "C–W–O": [108, 109], "O–W–O": [111]}, "centre's_charge_e": {"intrinsic": 1.73, "Bader": 2.56}, "dipole_moment_D": 4.42, "highest_filled_level_eV": -8.12, "orbital_gap_eV": 5.94, "zero_point_energy_kJ_per_mol": 354.5, "entropy_at_298_K_J_per_mol_K": 427, "strongest_harmonic_infrared_bands_[cm⁻¹,km/mol]": [[551, 45], [1003, 56], [1015, 154], [1056, 102], [3035, 54]], "atoms_Å": "W 0.000 0.000 0.000; O 1.373 -0.262 0.964; O 0.081 1.519 -0.754; C -1.426 -1.360 -2.235; C -0.083 -1.465 -1.509; H -2.277 -1.429 -1.551; H -1.544 -2.169 -2.960; H -1.514 -0.417 -2.777; H 0.036 -2.441 -1.023; H 0.752 -1.358 -2.205; C -1.894 -1.497 1.749; C -1.690 -0.064 1.253; H -1.969 -2.217 0.928; H -1.073 -1.817 2.393; H -2.818 -1.586 2.325; H -1.584 0.633 2.088; H -2.547 0.283 0.662"}}, {"species": "WO2Et", "name": "ethyldioxotungsten", "formula": "C2H5O2W", "spin": "doublet", "⟨S²⟩_in_ωB97M-V": 0.754, "starts_relaxed": {"by the learned potential": 24, "by DFT, until clearly higher": 1}, "in_PBE0-D3(BJ)": {"bonds_to_the_centre": [{"ligand": "O", "count": 2, "distances_Å": {"W–O": 1.702}, "bond_order": 1.83, "relaxed_force_constant_N_per_m": 869, "ligand's_intrinsic_charge_e": -0.61}, {"ligand": "Et", "count": 1, "distances_Å": {"W–C": 2.1}, "bond_order": 0.79, "relaxed_force_constant_N_per_m": 256, "ligand's_intrinsic_charge_e": -0.23}], "angles_degrees": {"C–W–O": [112], "O–W–O": [114]}, "centre's_charge_e": {"intrinsic": 1.46, "Bader": 2.21}, "centre's_intrinsic_spin_population": 0.97, "dipole_moment_D": 5.75, "highest_filled_level_eV": -6.61, "orbital_gap_eV": 3.71, "zero_point_energy_kJ_per_mol": 183.0, "entropy_at_298_K_J_per_mol_K": 351, "strongest_harmonic_infrared_bands_[cm⁻¹,km/mol]": [[994, 232], [1048, 92], [1428, 10], [1594, 12], [2350, 19]], "atoms_Å": "W 0.000 0.000 0.000; O 0.669 1.028 -1.180; O -1.572 -0.538 -0.367; C 1.333 -0.935 1.861; C 1.288 -1.583 0.495; H 0.684 0.028 1.935; H 0.907 -1.536 2.662; H 2.310 -0.551 2.148; H 0.833 -2.569 0.485; H 2.240 -1.586 -0.028"}}, {"species": "Et", "name": "ethyl radical", "formula": "C2H5", "smiles": "[CH2]C", "spin": "doublet", "⟨S²⟩_in_ωB97M-V": 0.753}], "run_times": ["search over shapes, conformers and spins, with the learned potential OrbMol-v2, 3 runs (7 to 17 atoms): 14 to 99 s each on 4 vCPUs (AMD EPYC, Intel Xeon).", "PBE0-D3(BJ) relaxations and vibrations, in the DFT code (17 atoms): 436 s on 8 vCPUs (AMD EPYC).", "single points in four functionals, with PBE0's charges and bond orders, in the DFT code (17 atoms): 168 s on 8 vCPUs (AMD EPYC).", "PBE0-D3(BJ) relaxations and vibrations, in the DFT code, 2 runs (7 to 10 atoms): 20 to 549 s each on 4 vCPUs (AMD EPYC).", "single points in four functionals, with PBE0's charges and bond orders, in the DFT code, 2 runs (7 to 10 atoms): 19 to 157 s each on 4 vCPUs (AMD EPYC).", "PBE0 single points without and with spin–orbit coupling, in the DFT code (17 atoms): 20 s on 8 vCPUs (AMD EPYC).", "CCSD(T) in a triple-zeta basis, and MP2 in a quadruple-zeta one, in the DFT code, 2 runs (10 to 17 atoms): 375 to 463 s each on 16 vCPUs (AMD EPYC).", "PBE0 single points without and with spin–orbit coupling, in the DFT code, 2 runs (7 to 10 atoms): 6 to 34 s each on 4 vCPUs (AMD EPYC).", "CCSD(T) in a triple-zeta basis, and MP2 in a quadruple-zeta one, in the DFT code (7 atoms): 9 s on 4 vCPUs (AMD EPYC).", "PBE0-D3(BJ) single points of the two unrelaxed fragments, in the DFT code (10 atoms): 16 s on 4 vCPUs (AMD EPYC)."]}